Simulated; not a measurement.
{"property": "XPS core-level shifts at a defect", "host": "zinc-blende InP", "formula": "InP", "space_group": "F-43m", "defect": "Hg on a site of In", "symbol": "Hg_In(-1)", "charge": -1, "series": ["Core-level shifts of the host's atoms around a guest on a site of In in zinc-blende InP"], "method": "Every value is calculated by DFT, and not measured, in the plane-wave PAW program VASP 6.6.1. The cell has 216 sites, on a lattice from r²SCAN in our DFT code, with one mean-value k-point, a cutoff of 320 eV and the PAW files Hg, In and P_GW. The In that gets a hole has In_d instead, whose d shell is in the valence, both with the hole and without, but not in the relaxation or the table of atoms. The start is the lowest state of this charge in an earlier search of many sites, shapes and spins, in r²SCAN and HSE06. Its relaxation is in the meta-GGA r²SCAN, as a closed shell. That state's bonds, charges and core levels are used to choose at most three atoms, within 5.5 Å of the defect. On that structure, r²SCAN, the screened hybrid HSE06 and the GGA PBEsol give each one's binding energy as the difference of two total energies (ΔSCF), without and with a whole core hole. Its electron leaves the cell, the valence electrons relax, and the atoms and the other core electrons are held. The hole has no spin, and there is no spin–orbit coupling. Such an energy holds a constant of the PAW file, so only its shift is given, from a reference in the same supercell. Our own code aligns each cell with the perfect one by its far atoms' core levels, and takes out the potential of a charged defect's images, as Kumagai and Oba's point charges (Phys. Rev. B 89, 195205) in the crystal's calculated static permittivity. Bader charges are from critic2, with the smooth valence density summed in the whole density's basins, so they can differ from all-electron ones. The warm-ups start from neutral atoms' density, which in a charged cell draws a harmless warning from VASP's mixer (BRMIX).", "definitions": "A positive shift is to a higher binding energy. It's that between two peaks of one sample, with one Fermi level, in the limit of few defects. A defect that moves the Fermi level also moves all the peaks together, which isn't counted. A charged defect's own potential is counted, with no screening by free carriers or by a nearby defect of the other sign. The initial-state part is from the Kohn–Sham core level in the ground state, and the screening part is the rest, which is negative where the electrons screen the hole better than at the reference. The final state is the one that an SCF with a closed shell reached, and there are no satellites, widths or intensities. Few atoms lie beside a dilute defect, so a shift doesn't show that its peak could be seen. A small v is a vacancy.", "lab_check": "This method missed its lab check, whose mark was a mean miss of 25%. On 36 shifts of a host's atom with one or two known bonds changed, r²SCAN's mean miss was 0.63 eV, or 56% of the measured shifts' mean size (59% in HSE06 and 52% in PBEsol). Of the 34 that were measured at 0.3 eV or more, it gave 33 the right sign and 1 almost no shift, but it gave the smaller shift of Si–H in silicon the wrong sign. All are lines of O, C, Si, Ge or As, so no metal's line was checked, and none was measured at a lone defect in a bulk crystal. They are of the same bond at a surface, at an interface or in a film, where its strain, screening and charge differ. Our shift was too large in 13 of the 14 where our defect was charged (mostly O–H), and too small in 15 of the 22 where it was neutral. On 6 shifts between two forms of a guest, mostly in heavily doped or implanted samples, r²SCAN's mean miss was 2.55 eV (89%), with every sign right. Most of that miss is from two shifts in SiO₂ between forms of opposite charge, which it made about 2.5 times too large.", "known_error": "In our tests in r²SCAN, a cell about twice as large moved 35 shifts at 16 charged defects by a mean 0.02 eV (1.5% of their mean size) and at most 0.08, and 12 shifts at 6 neutral ones by a mean 0.04 eV (6%) and at most 0.15, at a deep defect in silicon. A cutoff of 600 eV with harder PAW files for the light elements moved 20 shifts by a mean 0.01 eV (0.7%). Like atoms' core levels in the perfect cells differ by up to 0.04 eV, and mostly by under 0.01, so a shift of under 0.1 eV means little. Searching 47 defects again, with three times the random moves, found a state that was over 0.1 eV lower at 5 of their 154 stable charges (3%), all in oxides.", "notes": ["Hg's own line isn't given, as this defect is the reference for Hg's other forms in this crystal.", "With one k-point, atoms that should be alike beside a deep defect in silicon can differ in their places and shifts, and the most shifted of them is the one given. This host's narrow gap probably gives it the same error.", "In our tests on a few gas molecules, the frozen core of this PAW file for P made P 2p shifts about 8% larger than all-electron ΔSCF's in PySCF."], "lines": [{"line": "P 2p", "atom": "P3", "which": "the P whose bonds the defect changes most, or one of several such, which is on or near a site of its own, 2.5 Å from the nearest part of the defect", "neighbours_in_r²SCAN": "3 In at 2.53 Å and 1 Hg at 2.54 Å", "Bader_charge_in_r²SCAN_e": -0.71, "against": "the line of P in the perfect crystal", "shift_eV": {"r²SCAN": -0.43, "HSE06": -0.46, "PBEsol": -0.39}, "agreement_between_methods": "The three methods agree on the sign. They span 0.07 eV, or 16% of their mean size.", "parts_in_r²SCAN_eV": {"initial_state": -0.39, "screening": -0.04}, "alignment_and_images_included_in_r²SCAN_eV": -0.19, "reference_sites_in_r²SCAN": [{"neighbours": "4 In at 2.56 Å", "Bader_charge_e": -0.82}]}, {"line": "In 3d", "atom": "In16", "which": "of the In at and around the defect, the one with the largest initial-state shift, which is on or near a site of its own, 4.2 Å from the nearest part of the defect", "neighbours_in_r²SCAN": "4 P at 2.53 to 2.57 Å", "Bader_charge_in_r²SCAN_e": 0.82, "against": "the line of In in the perfect crystal", "shift_eV": {"r²SCAN": -0.3, "HSE06": -0.31, "PBEsol": -0.28}, "agreement_between_methods": "The three methods agree on the sign. They span 0.03 eV, or 10% of their mean size.", "parts_in_r²SCAN_eV": {"initial_state": -0.29, "screening": -0.01}, "alignment_and_images_included_in_r²SCAN_eV": -0.18, "reference_sites_in_r²SCAN": [{"neighbours": "4 P at 2.56 Å", "Bader_charge_e": 0.82}]}], "structure_in_r²SCAN": {"shape": "One Hg lies on a 4-fold site of In, with 4 P at 2.54 to 2.55 Å.", "largest_force_eV_per_Å": 0.02, "triplet_above_the_closed_shell_at_this_structure_and_k_point_eV": 1.64, "nearest_and_most_shifted_atoms": {"columns": "atom, x, y and z (Å from the defect's middle), Bader charge (e), and initial-state shift (eV; In 3d and P 2p) from its own site in the perfect crystal, or for one of the defect's own atoms from its reference. The initial-state shifts of In are rough here, with the d shell frozen, which has moved them by up to 0.6 eV, or more than their size", "rows": ["Hg1 0.000 0.000 0.000 +0.18 –", "P2 -1.469 1.468 -1.469 -0.71 -0.38", "P3 -1.467 -1.472 1.469 -0.71 -0.39", "P4 1.472 1.467 1.469 -0.71 -0.39", "P5 1.469 -1.469 -1.470 -0.71 -0.39", "In6 -2.938 -0.029 2.937 +0.82 -0.30", "In7 -0.025 2.938 -2.938 +0.82 -0.30", "In8 0.028 2.939 2.938 +0.82 -0.30", "In9 -2.940 2.937 -0.025 +0.82 -0.30", "In10 -2.938 0.024 -2.940 +0.82 -0.30", "In11 -2.939 -2.940 0.024 +0.82 -0.30", "In12 2.940 -2.940 -0.028 +0.82 -0.30", "In13 2.941 2.939 0.026 +0.82 -0.30", "In14 2.940 -0.026 -2.941 +0.82 -0.30", "In15 0.027 -2.939 -2.942 +0.82 -0.30", "In16 -0.021 -2.942 2.940 +0.82 -0.30"]}, "primitive_cell_Å": ["2.9534 -2.9534 0.0000", "-2.9534 0.0000 -2.9533", "2.9534 2.9534 0.0000"], "supercell_matrix": [[-3, -6, -3], [-3, 0, 3], [-3, 0, -3]], "nearest_image_Å": 17.7}, "run_times": ["r²SCAN relaxation in VASP, with core levels and a triplet's single point (216 atoms): 1,088 s on 16 vCPUs (AMD EPYC).", "r²SCAN relaxation of the perfect cell in VASP, with core levels (216 atoms): 286 s on 16 vCPUs (Intel Xeon).", "r²SCAN single point in VASP, and its Bader charges in critic2, 2 runs (216 atoms): 303 to 446 s each on 16 vCPUs (AMD EPYC, Intel Xeon).", "r²SCAN single points without a core hole and with each, in VASP, from a semilocal warm-up, 4 runs (216 atoms): 518 to 1,122 s each on 16 vCPUs (AMD EPYC, Intel Xeon).", "HSE06 single point without a core hole, in VASP, from a semilocal warm-up, 4 runs (216 atoms): 1,437 to 2,700 s each on 16 vCPUs (AMD EPYC, Intel Xeon).", "HSE06 single point with a core hole, in VASP, from a semilocal warm-up, 4 runs (216 atoms): 1,919 to 2,738 s each on 16 vCPUs (AMD EPYC, Intel Xeon).", "PBEsol single points without a core hole and with each, in VASP, from a semilocal warm-up, 4 runs (216 atoms): 291 to 674 s each on 16 vCPUs (AMD EPYC, Intel Xeon).", "PBEsol single point without a core hole, in VASP, from a semilocal warm-up (216 atoms): 126 s on 16 vCPUs (Intel Xeon)."]}